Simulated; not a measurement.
{"formula": "LaY2Ag4Sn4", "space_group": "Immm", "property": "Bader charges", "method": {"name": "r²SCAN, with Bader's analysis of the density", "program": "our DFT code", "known_error": "In our tests on over 100 crystals, our DFT code's and VASP's mean charges of an element differed by 0.01 e in the median, and by about 0.3 e at most, in perchlorates, where our DFT code's match a calculation with all the electrons."}, "notes": ["Sites are numbered by element in the order of the structure's list, and are given only where an element's atoms differ by 0.05 e or more.", "A Bader charge is not an oxidation state: in a salt it's usually smaller, and in an alloy it also counts how the atoms share the space.", "Our own script averages the atoms' charges, and gives any maximum of the density on a bond between two like atoms of a non-metal or metalloid to those atoms.", "Electrons between the atoms, as in an electride, count as an atom's unless the density has a maximum there.", "The values leave out spin–orbit coupling."], "values": {"mean_charges_e": {"La": 1.45, "Y": 1.67, "Ag": -0.51, "Sn": -0.69}, "charges_of_unlike_sites_e": {"Sn1": -0.99, "Sn2": -0.4}, "mean_basin_volumes_Å3": {"La": 24.3, "Y": 17.5, "Ag": 22.4, "Sn": 28.5}}, "structure": {"cell": {"a": 4.558, "b": 7.519, "c": 15.343}, "sites": [["La", "2a", 0, 0, 0], ["Y", "4j", 0.5, 0, 0.3718], ["Ag", "8l", 0, 0.305, 0.3293], ["Sn", "4h", 0, 0.1886, 0.5], ["Sn", "4i", 0, 0, 0.2196]], "relaxed_in": "r²SCAN", "starting_structure": "a calculated one from the Open Quantum Materials Database"}, "ground_state": {"method": "r²SCAN", "program": "our DFT code", "energy_above_hull_meV_per_atom": 0, "magnetic_order": "none"}, "run_times": {"this_property": ["Our DFT code, r²SCAN single point with Bader charges (11 atoms, 432 k-points): 12 s on 16 vCPUs (AMD EPYC)."]}}